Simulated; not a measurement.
{"formula": "Ta4NiIr", "space_group": "I422", "property": "relaxed structure and formation energy", "method": {"name": "r²SCAN", "program": "our DFT code", "known_error": "On alloys and other crystals with few anions or none in our tests, it missed measured formation enthalpies by 0.05 eV per atom and volumes by 1.5% on average. Its competing phases and elements may have used any of our builds. Put on one zero, their energies agreed within 0.13 meV per atom in nine of ten, but about one magnetic run in fifty ended in another state."}, "notes": ["A learned potential took the relaxation's first steps, and DFT finished it. No distortion of lower symmetry was looked for, except any that an order of spins or orbitals brings, so the crystal may be unstable against one.", "The values with spin–orbit coupling rest on a further run, with no atom moved. All the others leave it out. In our tests on six compounds, our DFT code and VASP differed by 0.01 eV per atom on average in the coupling's effect on the formation energy.", "The hull is built from a list of measured and predicted phases of these elements, in the same method. Most of those were relaxed by a learned potential and then loosely by DFT, which in a few left the potential's cell as it was.", "In our tests the cohesive energies of 22 transition metals missed by 0.4 eV per atom on average, and a compound carries its elements' errors in proportion.", "The states at the Fermi level are averaged over about 0.1 eV.", "The formation energy is relative to bcc Ta, ferromagnetic fcc Ni and fcc Ir.", "Our list of phases has no other structure of this formula, so none was compared."], "values": {"formation_energy_eV_per_atom": -0.38, "energy_above_hull_meV_per_atom": 77, "cohesive_energy_eV_per_atom": 7.65, "band_gap_eV": 0.0, "states_at_fermi_level_per_eV_per_atom": 0.88, "unenhanced_sommerfeld_coefficient_mJ_per_K2_per_mol_of_atoms": 2.09, "density_g_per_cm3": 16.44, "volume_Å3_per_atom": 16.41, "magnetic_order": "none", "formation_energy_with_spin_orbit_eV_per_atom": -0.399, "band_gap_with_spin_orbit_eV": 0.0, "states_at_fermi_level_with_spin_orbit_per_eV_per_atom": 0.81, "dimensions_of_bonding": 3, "is_polar": false, "nearest_neighbours_Å": {"Ni–Ir": 2.51, "Ta–Ni": 2.67}, "neighbours": {"Ta": "2 Ni at 2.67 Å, 2 Ir at 2.67 Å and 11 Ta at 2.79 to 3.34 Å", "Ni": "2 Ir at 2.51 Å and 8 Ta at 2.67 Å", "Ir": "2 Ni at 2.51 Å and 8 Ta at 2.67 Å"}, "lowest_mixture_of_other_formulas": [{"formula": "Ta3Ir", "space_group": "Pm-3n", "share_of_atoms": 0.667, "formation_energy_eV_per_atom": -0.542, "structure_is_by_analogy": true}, {"formula": "Ta2Ni", "space_group": "I4/mcm", "share_of_atoms": 0.2, "formation_energy_eV_per_atom": -0.253, "structure_is_from": "the Materials Project"}, {"formula": "TaNi3", "space_group": "I4/mmm", "share_of_atoms": 0.133, "formation_energy_eV_per_atom": -0.341, "structure_is_from": "the Materials Project"}], "energy_above_that_mixture_meV_per_atom": 77}, "structure": {"cell": {"a": 6.264, "c": 5.019}, "sites": [["Ta", "8j", 0.3424, 0.8424, 0.25], ["Ni", "2a", 0, 0, 0], ["Ir", "2b", 0, 0, 0.5]], "relaxed_in": "r²SCAN", "before_relaxation": {"source": "a guess, made by putting other elements into another crystal's structure, and relaxing or resizing it with learned potentials", "space_group": "I422", "cell": {"a": 6.277, "c": 5.021}, "sites": [["Ta", "8j", 0.3423, 0.8423, 0.25], ["Ni", "2a", 0, 0, 0], ["Ir", "2b", 0, 0, 0.5]]}}, "notes_on_the_results": {"notes": ["The relaxed crystal is itself among the listed phases, one built by analogy with a form of Ta₄CoNi.", "No lower state came from starting with parallel or opposed spins."]}, "run_times": {"relaxation_and_ground_state": ["The learned potential PET-OMat, first guess at the structure, which DFT may not use (6 atoms): 10 s on 4 vCPUs (AMD EPYC).", "Our DFT code, r²SCAN single point, 18 runs: from 7 s (6 atoms, 7×7×7 k-mesh, light settings) to 35 s (12 atoms, 160 k-points, spin-polarised, light settings) on 4 vCPUs (AMD EPYC), summing to 5.2 min.", "Our DFT code, r²SCAN relaxation (6 atoms, 360 k-points, 5 steps): 16 s on 4 vCPUs (AMD EPYC).", "Our DFT code, r²SCAN single point with band energies (6 atoms, 8×8×8 k-mesh, bands at 216 k-points): 22 s on 4 vCPUs (AMD EPYC).", "Our DFT code, r²SCAN single point with density of states (6 atoms, 6×6×6 k-mesh, 12×12×12 k-mesh for the density of states): 16 s on 4 vCPUs (AMD EPYC).", "Our DFT code, r²SCAN+SOC single point with density of states (6 atoms, 6×6×6 k-mesh, 12×12×12 k-mesh for the density of states): 15 s on 16 vCPUs (AMD EPYC).", "Together these used 29 vCPU-minutes."]}}